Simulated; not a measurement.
{"formula": "Sr2SeO5", "space_group": "I4mm", "property": "Bader charges", "method": {"name": "r²SCAN, with Bader's analysis of the density", "program": "our DFT code", "known_error": "In our tests on over 100 crystals, our DFT code's and VASP's mean charges of an element differed by 0.01 e in the median, and by about 0.3 e at most, in perchlorates, where our DFT code's match a calculation with all the electrons."}, "notes": ["A Bader charge is not an oxidation state: in a salt it's usually smaller, and in an alloy it also counts how the atoms share the space.", "Our own script averages the atoms' charges, and gives any maximum of the density on a bond between two like atoms of a non-metal or metalloid to those atoms.", "The remaining notes are on the crystal's structure and ground state.", "The gap in r²SCAN is typically 20 to 30% too narrow, by our tests."], "structure": {"cell": {"a": 5.742, "c": 7.209}, "sites": [["Sr", "4b", 0, 0.5, 0], ["Se", "2a", 0, 0, 0.2314], ["O", "2a", 0, 0, 0.0017], ["O", "8c", 0.2128, 0.2128, 0.2826]], "relaxed_in": "r²SCAN", "starting_structure": "a calculated one from the Alexandria database"}, "values": {"mean_charges_e": {"Sr": 1.65, "Se": 2.79, "O": -1.22}, "mean_basin_volumes_Å3": {"Sr": 17.3, "Se": 7.9, "O": 15.0}}, "ground_state": {"method": "r²SCAN", "program": "our DFT code", "energy_above_hull_meV_per_atom": 89, "magnetic_order": "none"}, "run_times": {"this_property": ["Our DFT code, r²SCAN single point with Bader charges (8 atoms, 7×7×7 k-mesh): 13 s on 4 vCPUs (AMD EPYC)."]}}